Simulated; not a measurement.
{"formula": "CuCrS2", "space_group": "R3m", "property": "lattice thermal conductivity", "of": {"temperature_K": 300}, "method": {"name": "the phonons' Boltzmann equation with three-phonon, four-phonon and isotope scattering but none by spins, and wave-like tunnelling between branches, on forces from r²SCAN", "program": "The DFT code, phono3py 4.13 and FourPhonon 1.3, with our own scripts for the force constants", "known_error": "In our test of r²SCAN near 300 K on 7 crystals with such strongly damped phonons, it was typically a factor of 1.4 from the measured value, and mostly too low. None of those was a metal or a magnet, or held hydrogen."}, "notes": ["The conductivity is a mean over directions, for the perfect lattice as it is at 0 K, whether or not that survives to this temperature.", "The force constants were fitted to the forces in 108 randomly displaced supercells, with Born charges found by perturbation theory with PBEsol+U, on the crystal as relaxed in that, with a U of 2.8 eV on Cr.", "The forces are those of the antiferromagnetic state that was calculated, at 0 K. Heat that the spins carry is left out, and so is their scattering of phonons. That scattering would lower the lattice's part, above all where the spins are disordered. In our test at 300 K, MnF₂, MnO and MnTe, and NiO and Fe₂O₃ with a U, came out at 0.7 to 1.4 times their measured conductivities, but Cr₂O₃ at 3.4 times.", "The strongest bonds set the cubic forces' share, which says little of a loosely held atom.", "The carriers' medians are weighted by the heat that each mode carries, and that of the free path needn't be the product of the other two. These medians follow whichever modes still carry the heat, so more scattering can raise them.", "Branches are counted from the lowest at each wavevector.", "The phonons' mesh has 3,969 wavevectors, and a listed mode's share of the heat is that of all its equivalent wavevectors together. The modes nearest Γ also stand for the longer waves that the mesh misses, so their shares, and those of the lowest frequencies, depend on the mesh. The four-phonon rates are sampled at random, so the lifetime and share of a mode that is scattered mostly that way can be far off.", "Tunnelling between branches is in the conductivity, and is left out of the shares of the heat and of the medians.", "The grains' walls are taken to scatter every phonon. The values by axis within one grain have the bulk crystal's tunnelling.", "An element's sites are numbered in the order in which the structure lists them.", "The heat capacity and the diffusivity too are the vibrations' alone.", "Wavevectors q are in the reciprocal axes of the conventional cell.", "The remaining notes are on the crystal's structure and ground state.", "r²SCAN can choose the wrong magnetic order, or give one to a crystal that really has none."], "caution": "Some of these results are doubtful; see the notes after them.", "values": {"conductivity_W_per_m_K": 2.7, "conductivity_by_axis_W_per_m_K": {"a": 2.8, "b": 2.8, "c": 2.4}, "isotopically_pure_conductivity_W_per_m_K": 2.7, "conductivity_in_100_nm_grains_W_per_m_K": 1.8, "conductivity_by_axis_within_one_100_nm_grain_W_per_m_K": {"a": 2.1, "b": 2.1, "c": 1.4}, "frequency_below_which_heat_is_carried_in_100_nm_grains_cm-1": {"50%": 99, "90%": 210}, "percent_of_heat_by_the_lowest_three_branches_in_100_nm_grains": 56, "lattice_thermal_diffusivity_mm2_per_s": 1.2, "isochoric_heat_capacity_MJ_per_m3_K": 2.28, "heat_carriers": {"median_free_path_nm": 27, "median_speed_km_per_s": 2.9, "median_lifetime_ps": 7.2, "percent_of_heat_capacity_that_carries_half_the_heat": 0.43}, "frequency_below_which_heat_is_carried_cm-1": {"50%": 47, "90%": 183}, "percent_of_heat_by_frequency_cm-1": {"0 to 25": 14, "25 to 50": 41, "50 to 75": 6, "75 to 100": 5, "100 to 125": 10, "125 to 150": 6, "150 to 175": 6, "175 to 200": 4, "200 to 225": 2, "225 to 250": 2, "over 250": 4}, "percent_of_heat_by_branch": {"1": 20, "2": 29, "3": 21, "4": 13, "5": 10, "6": 3, "7 to 12": 5}, "modes_that_carry_the_most_heat": [{"branch": 3, "at": "q = (1/21, 0, 0)", "equivalent_wavevectors": 6, "frequency_cm-1": 30, "speed_km_per_s": 5.5, "lifetime_ps": 27, "percent_of_heat": 5.2}, {"branch": 2, "at": "q = (1/21, 0, 1/3)", "equivalent_wavevectors": 6, "frequency_cm-1": 27, "speed_km_per_s": 3.4, "lifetime_ps": 63, "percent_of_heat": 4.6}, {"branch": 2, "at": "q = (1/21, 0, 0)", "equivalent_wavevectors": 6, "frequency_cm-1": 17, "speed_km_per_s": 3.2, "lifetime_ps": 70, "percent_of_heat": 4.6}, {"branch": 2, "at": "q = (0, 1/21, 1/3)", "equivalent_wavevectors": 6, "frequency_cm-1": 28, "speed_km_per_s": 3.3, "lifetime_ps": 52, "percent_of_heat": 3.7}, {"branch": 1, "at": "q = (0, 1/21, 1/3)", "equivalent_wavevectors": 6, "frequency_cm-1": 23, "speed_km_per_s": 2.8, "lifetime_ps": 66, "percent_of_heat": 3.2}, {"branch": 1, "at": "q = (1/21, 0, 1/3)", "equivalent_wavevectors": 6, "frequency_cm-1": 26, "speed_km_per_s": 3.1, "lifetime_ps": 48, "percent_of_heat": 2.9}, {"branch": 2, "at": "q = (0, 0, 1/3)", "equivalent_wavevectors": 2, "frequency_cm-1": 17, "speed_km_per_s": 2.8, "lifetime_ps": 120, "percent_of_heat": 2.6}, {"branch": 1, "at": "q = (0, 0, 1/3)", "equivalent_wavevectors": 2, "frequency_cm-1": 17, "speed_km_per_s": 2.8, "lifetime_ps": 120, "percent_of_heat": 2.6}], "heat_capacity_weighted_anharmonic_linewidth_percent_of_frequency": 6.0, "cubic_forces_at_classical_thermal_displacements_percent_of_harmonic": 20, "four_phonon_percent_of_heat_carrying_phonons_scattering": 20, "tunnelling_percent_of_conductivity": 7}, "structure": {"cell": {"a": 3.512, "c": 18.345}, "sites": [["Cu", "3a", 0, 0, 0], ["Cr", "3a", 0, 0, 0.1466], ["S", "3a", 0, 0, 0.4007], ["S", "3a", 0, 0, 0.8807]], "relaxed_in": "r²SCAN", "starting_structure": "a measured one from the Crystallography Open Database"}, "measured": ["The measured thermal conductivity of the lattice is 1.1 W/(m K), at room temperature, by light-flash diffusivity, on a polycrystal (Rahman et al., Journal of Physics: Energy, 2025).", "Defects scatter too, so a real sample's value tends to lie below a perfect crystal's."], "ground_state": {"method": "r²SCAN", "program": "dft", "energy_above_hull_meV_per_atom": 10, "magnetic_order": "antiferromagnetic"}, "notes_on_the_results": {"notes": ["The conductivity would be 26% higher without four-phonon scattering, and unchanged in the relaxation-time approximation.", "Our own correction for the longest sound waves, which phono3py's mesh samples poorly, gives 14% of the conductivity.", "Tunnelling isn't calculated again for the mean values without four-phonon scattering, with one isotope of each element and in grains, but is held at 0.18 W/(m K).", "By the fitted force constants, the lowest optical mode at Γ is 82 cm⁻¹, moving the atoms mostly perpendicular to c, with 60% of its kinetic energy on Cu, 25% on Cr and 14% on S (14% on S2); and the lowest mode of the waves that double the cell, at q = (0, 0, 3/2), is 54 cm⁻¹, moving the atoms mostly perpendicular to c, with 54% of its kinetic energy on Cu, 25% on S (15% on S1 and 10% on S2) and 21% on Cr.", "At 300 K its phonons are strongly damped. Heat then also shifts their frequencies, which is left out, and can change the value by a third or more.", "A separate calculation of its harmonic spectrum, by frozen waves, found no imaginary mode at its own wavevectors.", "The remaining notes are on the crystal's structure and ground state.", "Learned potentials relaxed some other structures of this formula and put them higher, and DFT didn't calculate them, so one may still be lower.", "Without a U, the gap in r²SCAN of a compound with moments on an open d shell can be several times too narrow."]}, "run_times": {"this_property": ["Drawing of randomly displaced supercells: 1 s on 4 vCPUs (Intel Xeon).", "r²SCAN single point, 112 runs (spin-polarised): from 11 s (24 atoms, 20 k-points) to 53 s (40 atoms, 20 k-points) on 16 vCPUs (AMD EPYC), summing to 43 min.", "PBEsol+U single point, 14 runs (8 atoms, spin-polarised): from 7 s (49 k-points, light settings) to 15 s (392 k-points) on 4 vCPUs, summing to 2.6 min.", "PBEsol+U search for the lowest filling of the orbitals, 2 runs (8 atoms, 16 k-points, spin-polarised, light settings): 3 to 5 s each on 4 vCPUs.", "PBEsol+U relaxation (8 atoms, 128 k-points, spin-polarised, 6 steps): 19 s on 4 vCPUs (Intel Xeon).", "PBEsol+U single point with band energies, 3 runs (8 atoms, 289 k-points, spin-polarised): from 14 s (bands at 11 k-points) to 29 s (bands at 112 k-points) on 4 vCPUs (Intel Xeon), summing to 59 s.", "PBEsol+U DFPT permittivity and Born charges with their ground state (8 atoms, 196 k-points, 448-point k-mesh for the field's response in a reduced basis, 2,160-point k-mesh for the sum of the electric susceptibility, spin-polarised): 4.8 min on 16 vCPUs (AMD EPYC).", "phono3py and FourPhonon, phonon Boltzmann transport with three-phonon scattering and randomly sampled four-phonon processes, after a fit of force constants to given forces (4 atoms, 3,969 three-phonon q-points): 3.0 min on 16 vCPUs (Intel Xeon).", "Together these used 14 vCPU-hours."]}}